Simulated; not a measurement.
{"formula": "CaCdPb", "space_group": "P-62m", "property": "relaxed structure and formation energy", "method": {"name": "r²SCAN", "program": "our DFT code", "known_error": "On alloys and other crystals with few anions or none in our tests, it missed measured formation enthalpies by 0.05 eV per atom and volumes by 1.5% on average. Its competing phases and elements may have used one too. Put on one zero, their energies agreed within 0.13 meV per atom in nine of ten, but about one magnetic run in fifty ended in another state."}, "notes": ["A learned potential took the relaxation's first steps, and DFT finished it. No distortion of lower symmetry was looked for, except any that an order of spins or orbitals brings, so the crystal may be unstable against one.", "The values with spin–orbit coupling rest on a further run, with no atom moved. All the others leave it out. In our tests on six compounds, our DFT code and VASP differed by 0.01 eV per atom on average in the coupling's effect on the formation energy.", "The hull is built from a list of measured and predicted phases of these elements, in the same method. Most of those were relaxed by a learned potential and then loosely by DFT, which in a few left the potential's cell as it was.", "Without spin–orbit coupling, which lowers free atoms of Tl, Pb, Bi and Po, the cohesive energy is too high.", "The states at the Fermi level are averaged over about 0.1 eV.", "A label such as Pb1 counts that element's sites, in the structure's order.", "The formation energy is relative to fcc Ca, hcp Cd and fcc Pb.", "A real form can lie above another if it is made at high pressure or temperature. DFT can also misrank two forms, as r²SCAN puts rutile above anatase, and hcp Co above bcc."], "structure": {"cell": {"a": 7.795, "c": 4.746}, "sites": [["Ca", "3f", 0.4253, 0, 0], ["Cd", "3g", 0.7493, 0, 0.5], ["Pb", "1a", 0, 0, 0], ["Pb", "2d", "1/3", "2/3", 0.5]], "relaxed_in": "r²SCAN", "before_relaxation": {"source": "a calculated one from the Materials Project", "space_group": "P-62m", "cell": {"a": 7.804, "c": 4.752}, "sites": [["Ca", "3f", 0.4244, 0, 0], ["Cd", "3g", 0.7492, 0, 0.5], ["Pb", "1a", 0, 0, 0], ["Pb", "2d", "1/3", "2/3", 0.5]]}}, "values": {"formation_energy_eV_per_atom": -0.507, "energy_above_hull_meV_per_atom": 8, "cohesive_energy_eV_per_atom": 2.5, "band_gap_eV": 0.0, "states_at_fermi_level_per_eV_per_atom": 0.18, "unenhanced_sommerfeld_coefficient_mJ_per_K2_per_mol_of_atoms": 0.42, "density_g_per_cm3": 7.17, "volume_Å3_per_atom": 27.75, "magnetic_order": "none", "formation_energy_with_spin_orbit_eV_per_atom": -0.524, "band_gap_with_spin_orbit_eV": 0.0, "states_at_fermi_level_with_spin_orbit_per_eV_per_atom": 0.19, "dimensions_of_bonding": 3, "is_polar": false, "nearest_neighbours_Å": {"Cd–Pb": 2.97, "Ca–Pb": 3.32}, "neighbours": {"Ca": "5 Pb at 3.32 Å, 6 Cd (2 at 3.47 and 4 at 3.74 Å) and 4 Ca at 4.03 Å", "Cd": "4 Pb (2 at 2.97 and 2 at 3.07 Å), 2 Cd at 3.39 Å and 6 Ca (2 at 3.47 and 4 at 3.74 Å)", "Pb1": "6 Cd at 3.07 Å and 3 Ca at 3.32 Å", "Pb2": "3 Cd at 2.97 Å and 6 Ca at 3.32 Å"}, "lowest_mixture_of_other_formulas": [{"formula": "Ca3Cd4Pb2", "space_group": "C2/m", "share_of_atoms": 0.75, "formation_energy_eV_per_atom": -0.45, "structure_is_from": "Alexandria"}, {"formula": "CaPb3", "space_group": "Pm-3m", "share_of_atoms": 0.167, "formation_energy_eV_per_atom": -0.404, "structure_is_from": "the Materials Project"}, {"formula": "CaPb", "space_group": "P4/mmm", "share_of_atoms": 0.083, "formation_energy_eV_per_atom": -0.656, "structure_is_from": "the Materials Project"}], "energy_above_that_mixture_meV_per_atom": -48}, "notes_on_the_results": {"notes": ["The crystal lies 8 meV per atom above another structure of this formula, one from our own calculations in space group P6_3mc. That structure has a formation energy of −0.516 eV per atom and 27.8 Å³ per atom, and is listed with 6 atoms in its primitive cell. On its own mesh of k-points, that structure's gap is zero in r²SCAN.", "The relaxed crystal is itself among the listed phases, one from the Materials Project, and the Materials Project or the COD lists a sample in its space group.", "No lower state came from starting with parallel spins.", "It has no gap, as the valence and conduction bands overlap, by at least 0.48 eV.", "With spin–orbit coupling it has no gap, as the valence and conduction bands overlap by at least 0.80 eV. Without it there is none, as they overlap by at least 0.48 eV. The two overlaps come from different k-points, so a change in them needn't all be the coupling's."]}, "run_times": {"relaxation_and_ground_state": ["Our DFT code, r²SCAN single point, 5 runs (9 atoms): from 16 s (200 k-points, light settings) to 29 s (200 k-points, spin-polarised, light settings) on 4 vCPUs (AMD EPYC), summing to 2.0 min.", "Our DFT code, r²SCAN relaxation (9 atoms, 200 k-points, 4 steps): 31 s on 4 vCPUs (AMD EPYC).", "Our DFT code, r²SCAN single point with band energies, 2 runs (9 atoms, 225 k-points): 15 s (bands at 108 k-points) and 21 s (bands at 274 k-points) on 16 vCPUs (AMD EPYC).", "Our DFT code, r²SCAN single point with band energies, 2 runs (9 atoms, 225 k-points): 26 s (bands at 22 k-points) and 33 s (bands at 14 k-points) on 4 vCPUs (AMD EPYC).", "Our DFT code, r²SCAN single point with density of states (9 atoms, 96 k-points, 768-point k-mesh for the density of states): 32 s on 4 vCPUs (AMD EPYC).", "Our DFT code, r²SCAN+SOC single point with density of states (9 atoms, 96 k-points, 768-point k-mesh for the density of states): 41 s on 16 vCPUs (AMD EPYC).", "Our DFT code, r²SCAN+SOC single point with band energies (9 atoms, 96 k-points, bands at 12 k-points): 20 s on 16 vCPUs (AMD EPYC).", "Together these used 42 vCPU-minutes."]}}